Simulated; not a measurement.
{"formula": "Y5PtAu2", "space_group": "Pbam", "property": "plasma frequency and Fermi velocity", "method": {"name": "r²SCAN", "program": "The DFT code and BoltzTraP2 26.3.1", "known_error": "In our tests on 28 metals, its plasma frequencies missed the measured ones by 13% in the median and were mostly too high, most of all in the magnets Fe and FeSn, at 1.7 and 2.6 times the measured."}, "notes": ["BoltzTraP2 interpolated the bands from 1596 irreducible k-points. The sums over the Fermi surface are at 300 K, without spin–orbit coupling. The plasma frequency is Drude's, unscreened. All electrons are taken to have one mean free path λ, which isn't calculated. Correlations that make electrons heavier are left out."], "values": {"plasma_frequency_eV": 2.25, "rms_fermi_velocity_1e5_m_per_s": 2.39, "resistivity_times_mean_free_path_1e-16_ohm_m2": 26.5, "lowest_plasma_frequency_eV": 1.62, "highest_plasma_frequency_eV": 2.74, "resistivity_times_mean_free_path_along_best_axis_1e-16_ohm_m2": 22.0, "resistivity_times_mean_free_path_along_worst_axis_1e-16_ohm_m2": 45.0}, "structure": {"cell": {"a": 7.128, "b": 11.852, "c": 4.817}, "sites": [["Y", "2a", 0, 0, 0], ["Y", "4g", 0.1566, 0.2913, 0], ["Y", "4h", 0.1781, 0.5909, 0.5], ["Pt", "2c", 0, 0.5, 0], ["Au", "4h", 0.0682, 0.8393, 0.5]], "relaxed_in": "r²SCAN", "starting_structure": "a calculated one from the Alexandria database"}, "ground_state": {"method": "r²SCAN", "program": "dft", "energy_above_hull_meV_per_atom": 41, "magnetic_order": "none"}, "notes_on_the_results": {"notes": ["The plasma frequency is 2.74 eV along c, 2.26 along b and 1.62 along a, with a root mean square of 2.25. On their own k-mesh, these sums have 0.86 states per eV and atom at the Fermi level.", "The resistivity times λ is 22.0 × 10⁻¹⁶ Ω m² along c, 22.0 along b and 45.0 along a, with a harmonic mean of 26.5."]}, "run_times": {"this_property": ["r²SCAN single point with band energies, 10 runs (16 atoms, 120 k-points): from 20 s (bands at 42 k-points) to 2.0 min (bands at 320 k-points) on 16 vCPUs (Intel Xeon), summing to 12 min.", "BoltzTraP2, band interpolation and Boltzmann transport, 5 runs (16 atoms, 11 bands): from 4 s (42 irreducible k-points) to 17 s (1,596 irreducible k-points) on 4 vCPUs (AMD EPYC), summing to 37 s.", "Together these used 3.3 vCPU-hours."]}}